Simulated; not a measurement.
{"formula": "La2CuGaSe5", "space_group": "Cmc2_1", "property": "point defect", "of": {"defect": "Mg on Ga's site"}, "method": {"name": "r²SCAN+rVV10 supercell at one k-point, searched from several starting structures in PBEsol, corrected for its size, and set against HSE06's band edges", "program": "VASP 6.6.1, with our DFT code for the band edges and the permittivity, and pydefect 0.10.1 for the correction", "known_error": "Twenty-four acceptors' levels were 0.26 eV from measured ones on average, and mostly too deep; formation energies were 0.5 eV off for Schottky and Frenkel pairs, nearly all in halides, and a like calculation of neutral oxygen vacancies was 0.8 eV off."}, "notes": ["Charges from +1 to −1 were calculated, in a supercell of 54 atoms whose images lie 10.9 Å apart. There, at one mean-value k-point, away from Γ, VASP relaxed eight defect structures with PBEsol, and then, with r²SCAN+rVV10, the best at each charge that the defect held. A relaxation stops, often at its first step in the second functional, once it is predicted to gain under 4 meV more in the first or 8 meV in the second, and that gain is counted. One that runs out of steps may have up to 50 meV left. The size correction (after Kumagai and Oba) uses a static permittivity of 16.7 to 18.6 by axis.", "Only the nearest neighbours are listed, so longer bonds may be left out.", "The remaining notes are on the crystal's structure and ground state.", "r²SCAN+rVV10 puts Cu's and Ag's filled d levels too high, so such a compound's gap is typically 0.6 to 1.1 eV too narrow, and can close."], "caution": "Some of these results are doubtful; see the notes after them.", "values": {"host_band_gap_eV": 1.4, "stable_charges": [0, -1], "further_charges_may_be_stable": true, "transition_levels": [{"charges": "0/-1", "above_valence_band_eV": null, "below_conduction_band_eV": null}], "formation_energy_with_fermi_level_at_valence_band_top_eV": {"0": null, "-1": 1.06}, "formation_energy_with_fermi_level_in_mid_gap_eV": 0.36, "growth_for_these_energies": {"favours_the_defect": "most", "chemical_potentials_from_elements_at_0_K_eV": {"Mg": -2.58, "Ga": -1.17}, "in_equilibrium_with": ["the phases into which the crystal would decompose, in its place", "solid La₂Se₃ (structure by analogy)", "solid CuGaSe₂ from the Materials Project", "solid La₁₀Se₁₉ from the Materials Project", "solid LaCuSe₂ from the Materials Project", "solid La₃MgGaSe₇ (structure by analogy)"]}}, "structure": {"cell": {"a": 4.085, "b": 17.989, "c": 11.919}, "sites": [["La", "4a", 0, 0.1174, 0], ["La", "4a", 0, 0.1323, 0.3838], ["Cu", "4a", 0, 0.2457, 0.6018], ["Ga", "4a", 0, 0.4259, 0.2312], ["Se", "4a", 0, 0.0434, 0.6251], ["Se", "4a", 0, 0.2933, 0.0264], ["Se", "4a", 0, 0.3136, 0.3373], ["Se", "4a", 0, 0.3614, 0.6894], ["Se", "4a", 0, 0.4992, 0.903]], "relaxed_in": "r²SCAN+rVV10", "starting_structure": "a calculated one from the Alexandria database"}, "ground_state": {"method": "r²SCAN+rVV10", "program": "our DFT code", "energy_above_hull_meV_per_atom": 43, "magnetic_order": "none"}, "notes_on_the_results": {"notes": ["Aligned by the mean electrostatic potential, HSE06's valence-band top lies 0.34 eV below r²SCAN+rVV10's, and its conduction-band bottom 0.20 eV above r²SCAN+rVV10's, whose gap is 0.87 eV with the supercell's settings. Unless it is said below, a deep level stays put while those edges move, so its depth changes by that edge's shift.", "The level (0/−1) isn't settled: at a charge of 0, the search for a trapped hole found only one that has at most a quarter of its orbital on any one atom, and whose depth this method can't give. It isn't known whether the defect can turn positive.", "At a charge of −1, it has 5 Se at 2.55 to 2.90 Å, where Ga had 4 Se at 2.38 to 2.46 Å, and lies 0.3 Å off the site.", "These energies put the crystal 43 meV per atom above its competing phases of other formulas, so it is taken as level with them, which narrows the chemical potentials' range or fixes them.", "Much of the conduction-band bottom lies on La, whose 4f levels r²SCAN+rVV10 misplaces, so the defect's levels are less sure than usual.", "These further numbers aren't settled. At a charge of 0 the search for a trapped hole found one that is bound by 0.25 eV, but only 23% of it lies on its leading atom. The distortion that traps the hole costs 0.22 eV, so that its light would peak at 0.94 eV.", "These numbers aren't settled, and are only for information. With the Fermi level at the valence-band top, the formation energy came out at 1.03 eV or less at a charge of 0. A bound isn't a run's energy, but that of the next charge with a weakly bound carrier added.", "With the Fermi level less than 0.34 eV below the conduction-band bottom its energy is below zero, so it would form until it had pushed the Fermi level back."]}, "run_times": {"this_property": ["Our DFT code, r²SCAN single point, 2 runs (18 atoms): 20 s (24 k-points) and 55 s (120 k-points) on 4 vCPUs (AMD EPYC).", "Our DFT code, r²SCAN single point with band energies (18 atoms, 81 k-points, bands at 86 k-points): 35 s on 16 vCPUs (AMD EPYC).", "Our DFT code, r²SCAN single point with band energies, 2 runs (18 atoms, 81 k-points, bands at 4 k-points): 42 to 49 s each on 4 vCPUs (AMD EPYC).", "Our DFT code, HSE06 single point (18 atoms, 60 k-points): 5.3 min on 32 vCPUs (AMD EPYC).", "Our DFT code, r²SCAN DFPT Γ-point phonons, permittivity and Born charges with their ground state (18 atoms, 81 k-points, 192-point k-mesh for the density and further k-points of its own for the field's response): 5.6 min on 16 vCPUs (AMD EPYC).", "pydefect, finite-size charge corrections, 12 runs: 2 to 3 s each on 4 vCPUs (AMD EPYC), summing to 25 s.", "Its runs, timed or not, include those on the perfect crystal, and any on an element, but not those behind its hull of competing phases."]}}